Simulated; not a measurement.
{"formula": "Cu6CrO8", "space_group": "Pm-3", "property": "band gap", "method": {"name": "HSE06, without phonons or spin–orbit coupling", "program": "dft", "known_error": "In our tests on 44 magnetic insulators of 3d metals, HSE06 missed the measured gap, mostly an edge of absorption, by 0.7 eV on average, and was usually too wide."}, "notes": ["Whether the gap is direct is judged in the zone of the magnetic cell, which is twice as large as the crystal's primitive cell and folds its bands.", "HSE06 can hold up moments and open a false gap in a compound that is really a metal, as many with one d electron or a mixed valence are.", "The remaining notes are on the crystal's structure and ground state.", "r²SCAN binds monovalent Cu in oxides too weakly against divalent Cu and the metal, by about 0.1 eV for each Cu atom in our test against measurement. So it makes Cu₂O unstable against CuO and Cu, though the real one is stable.", "r²SCAN+U can choose the wrong magnetic order, or give one to a crystal that really has none."], "caution": "The crystal's structure or ground state is in some doubt; see the notes after the results.", "structure": {"cell": {"a": 5.391}, "sites": [["Cu", "6f", 0.2523, 0, 0.5], ["Cr", "1a", 0, 0, 0], ["O", "8i", 0.2269, 0.2269, 0.2269]], "relaxed_in": "r²SCAN+U (U = 1 eV on Cr)", "starting_structure": "a calculated one from the Alexandria database"}, "values": {"band_gap_eV": 2.44, "gap_type": "indirect", "least_direct_gap_eV": 2.51, "sizes_of_the_largest_moments_within_atomic_spheres_μB": {"Cr": 2.06, "Cu": 0.68, "O": 0.24}}, "ground_state": {"method": "r²SCAN+U", "program": "dft", "energy_above_hull_meV_per_atom": 141, "band_gap_eV": 0.28, "magnetic_order": "antiferromagnetic"}, "notes_on_the_results": {"notes": ["The remaining notes are on the crystal's structure and ground state.", "In its magnetic order, a distortion strains the crystal by up to 2.5% and shifts atoms by up to 0.09 Å, which is averaged out in the structure that is given."]}, "run_times": {"this_property": ["HSE06 single point with band energies, 2 runs (30 atoms, 3×3×3 k-mesh, spin-polarised): 2.7 min (bands at 5 k-points) and 3.6 min (bands at 7 k-points) on 16 vCPUs (AMD EPYC)."]}}